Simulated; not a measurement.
{"formula": "La4SnS3", "space_group": "I4/mmm", "property": "optical response and colour of a metal", "method": {"name": "r²SCAN+rVV10", "program": "dft", "known_error": "In our tests on 21 metals, its reflectance near 633 nm missed the measured one by 4 percentage points in the median, but by 19 to 28 in copper, TiN and AuAl₂, and in an earlier test by 38 in VN."}, "notes": ["The spectrum is that of independent particles, without local fields or spin–orbit coupling. The free electrons' damping isn't calculated, but taken as 0.1 eV. The transitions between bands are smeared by 0.1 eV, and their lifetimes, which would smooth peaks and dips, are left out.", "A reflectance is a flat surface's at normal incidence, and the colour is that of its mirror reflection in daylight. They and ε are means over polarisations. The film is free-standing and has that mean ε, and the sunlight is AM1.5G. The sphere is far smaller than the wavelength, and a value for a range is a mean over photon energy.", "r²SCAN+rVV10 misplaces the f levels of La, so the transitions from or to them are unreliable.", "The lowest plasmon is taken as the first energy at which ε₁ rises through zero with an ε₂ under 2, or under 5 if that zero is sharp. The strongest peak of energy loss can lie far higher. Over 8 eV ε₁ often grazes zero, so the plasmon can be many eV wide, and another zero could have counted. Its energy hasn't been tested against measurement."], "values": {"unscreened_plasma_energy_of_free_electrons_eV": 3.57, "least_unscreened_plasma_energy_over_polarisations_eV": 3.33, "polarisation_of_plasmon_and_onset": "none, as they are those of the mean ε", "lowest_plasmon_eV": 12.02, "interband_onset_eV": null, "reflectance_percent": {"450 nm": 29, "550 nm": 31, "633 nm": 33, "650 nm": 33}, "permittivity_at_633_nm": {"ε1": 2.3, "ε2": 7.8}, "interband_ε2": {"0.5 eV": 21, "0.75 eV": 9.4, "1 eV": 5.5, "1.25 eV": 6.7, "1.5 eV": 6.6, "2 eV": 7.4, "3 eV": 5.6, "5 eV": 5.5}, "colour_CIELAB": {"L*": 62, "a*": 1, "b*": 2, "C*": 3}, "sunlight_absorbed_by_an_opaque_piece_percent": 59, "daylight_through_a_10_nm_film_percent": 51, "width_of_hyperbolic_range_eV": 0.0, "absorption_of_a_small_sphere_in_water_um2_per_um3": {"400 to 700 nm": 21, "700 to 1350 nm": 15}, "mean_interband_ε2_from_800_to_2500_nm": 8.6}, "structure": {"cell": {"a": 6.075, "c": 12.11}, "sites": [["La", "4c", 0, 0.5, 0], ["La", "4e", 0, 0, 0.2589], ["Sn", "2a", 0, 0, 0], ["S", "2b", 0, 0, 0.5], ["S", "4d", 0, 0.5, 0.25]], "relaxed_in": "r²SCAN+rVV10", "starting_structure": "a calculated one from the Alexandria database"}, "ground_state": {"method": "r²SCAN+rVV10", "program": "dft", "energy_above_hull_meV_per_atom": 50, "magnetic_order": "none"}, "notes_on_the_results": {"notes": ["The free electrons' plasma energy is 3.57 eV (3.7 across c and 3.3 along c). The mean ε₁ first rises through zero at 1.34 eV, but with an ε₂ of 7.3 that is too damped to count as a plasmon. The lowest zero that is sharp, or has little loss, is the plasmon at 12.02 eV.", "Up to 8 eV, the mean ε₂ of the transitions between bands has local peaks of 7.9 at 1.9 eV and 9.6 at 5.5 eV. It is already over 1 at 0.3 eV, the lowest energy that is looked at, so no onset is given. A clear window, in which it stays under 1 just above the plasmon, is looked for only where the plasmon lies under 5 eV.", "At 633 nm, depending on the polarisation, it reflects 36% across c and 26% along c, a contrast of 10 points.", "Between 0.5 and 5 eV, a small sphere of it in water absorbs with its most prominent peak at 1.11 eV, where its cross-section for each volume is 17 μm² per μm³ and ε is −2.8 + 6.5i for the polarisation that absorbs most. By 5 eV that cross-section has risen further, to 29. The sphere's plasmon needs ε₁ near −3.5 and a small ε₂.", "From 1.24 eV to 1.51 eV, ε₁ is negative for one polarisation and positive for another, and that is the widest of several such stretches. But to count as hyperbolic it has to be larger in size than ε₂ in both, and no such range is 0.05 eV wide. Within that stretch it comes nearest at 1.43 eV, where ε is 1.8 + 7.9i across c and −1.3 + 5.5i along c."]}, "run_times": {"this_property": ["r²SCAN+rVV10 single point with independent-particle optics (8 atoms, 245 k-points, 151 bands, k·p interpolation between the k-points): 63 s on 4 vCPUs (Intel Xeon)."]}}